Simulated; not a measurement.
{"formula": "BaBr2", "space_group": "Pnma", "property": "relaxed structure and ground state", "method": {"name": "rVV10", "program": "VASP 6.6.1", "in_general": "The crystal is relaxed with density functional theory in VASP, a plane-wave PAW code, using rVV10, a nonlocal van der Waals functional, with spin. DFT starts from a learned potential's guess (PET-MAD or PET-OMat) where that lies near the starting structure, and from the starting structure too where the guess goes far. A few collinear magnetic orders are tried wherever a moment survives, and the relaxation keeps the starting symmetry unless such an order lowers it. All this is at 0 K, for perfectly ordered crystals, without zero-point energy, spin–orbit coupling or a Hubbard U. VASP gives the energies, forces and stresses, and our own optimiser moves the atoms and the cell, with the stress corrected for the finite cutoff."}, "values": {"volume_Å3_per_atom": 34.32, "density_g_per_cm3": 4.79, "formation_energy_eV_per_atom": -2.296, "band_gap_eV": 4.04, "least_direct_gap_eV": 4.04, "magnetic_order": "none"}, "structure": {"cell": {"a": 8.286, "b": 4.967, "c": 10.008}, "sites": [["Ba", "4c", 0.2478, 0.25, 0.1191], ["Br", "4c", 0.0291, 0.25, 0.8294], ["Br", "4c", 0.1438, 0.25, 0.4302]], "relaxed_in": "rVV10", "starting_structure": "a measured one from the Crystallography Open Database", "before_relaxation": {"space_group": "Pnma", "cell": {"a": 8.276, "b": 4.956, "c": 9.919}, "sites": [["Ba", "4c", 0.2447, 0.25, 0.1149], ["Br", "4c", 0.0284, 0.25, 0.8401], ["Br", "4c", 0.1422, 0.25, 0.4272]]}}, "measured": ["Measured at an unlisted temperature: a = 8.276 Å, b = 4.956 Å and c = 9.919 Å (Brackett et al., Journal of Physical Chemistry 67, 2132, 1963; COD 1527183). The relaxed volume is 1.2% larger. In the measured cell, the relaxed fractional coordinates put every atom within 0.11 Å of its measured place."], "notes_on_the_results": {"notes": ["Relaxed BaBr₂: space group Pnma, 12 atoms in the primitive cell, 34.32 Å³ per atom, 4.79 g/cm³", "Neighbours: Ba has 9 Br at 3.23 to 3.74 Å. Br1 has 5 Ba (3 at 3.42 and 2 at 3.74 Å). Br2 has 4 Ba (1 at 3.23, 2 at 3.25 and 1 at 3.32 Å).", "Formation energy: −2.296 eV per atom, from bcc Ba (space group Im-3m) and solid Br₂ (space group Cmce).", "Magnetism: no moments survive from a start with parallel spins.", "Band gap (rVV10): 4.04 eV, direct, at Γ."]}, "run_times": {"this_calculation": ["VASP, rVV10 single point, 2 runs (12 atoms): 56 s (12 k-points, spin-polarised, light settings) and 95 s (54 k-points) on 16 vCPUs (AMD EPYC).", "The learned potential PET-OMat, finite-difference Hessian to precondition DFT's relaxation (12 atoms): 10 s on 4 vCPUs (AMD EPYC).", "VASP, rVV10 relaxation (12 atoms, 12 k-points, 6 steps): 4.8 min on 16 vCPUs (Intel Xeon).", "VASP, rVV10 single point with band energies (12 atoms, 24 k-points, bands at 74 k-points): 2.3 min on 16 vCPUs (Intel Xeon).", "Together these used 2.6 vCPU-hours."]}}